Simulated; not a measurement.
{"reaction": "ZrCpI3 → ZrCpI2 + I", "what": "Loss of I from (cyclopentadienyl)triiodozirconium as a radical, in the gas", "ligands": {"Cp": "cyclopentadienyl"}, "about": "Each species is calculated as one uncharged molecule in vacuum, in its lowest form found, whatever its form in a real solid, liquid or vapour. Molecules are chosen to fill series, and some have never been made.", "series": ["Loss of I from MCpI3 as a radical, in the gas", "Loss of X from ZrCpX3 as a radical, in the gas", "Loss of I from ZrI3Z as a radical, in the gas", "Loss of I from ZrIₙCp₄₋ₙ as a radical, in the gas"], "method": {"program": "The DFT code, in Gaussian basis sets, with all electrons and scalar relativity (X2C).", "structures": "Shapes, conformers and spins were searched with the learned potential OrbMol-v2. The lowest few of each spin were then relaxed in PBE0-D3(BJ), which also gave the harmonic vibrations. That used x2c-TZVPPall on C and H, and the energies' basis on other atoms.", "energies": "Single points on those structures, each with a search for lower electronic states, in x2c-TZVPPall (quadruple zeta from K on) with added diffuse functions, and with no counterpoise correction. Open shells are unrestricted, and so is a singlet where that lowers it. Each species has the spin that is lowest in ωB97M-V, which is the main method. ωB97M(2) is a double hybrid. Its second-order term can fail badly for a partly filled d shell, above all in the first row.", "CCSD(T)": "On restricted Hartree–Fock orbitals, in x2c-TZVPPall, plus MP2's change on going to x2c-QZVPPall with added diffuse functions. Hf to Hg instead have cc-pwCVTZ-PP and cc-pwCVQZ-PP, with core potentials. The valence is correlated, with any shells just under it, and the rest is frozen. It isn't extrapolated to a complete basis.", "thermal_terms": "An ideal gas at 1 bar, of rigid rotors with PBE0-D3(BJ)'s unscaled harmonic vibrations. The entropy of modes under about 100 cm⁻¹ is damped by Grimme's formula. Only one conformer counts, so entropies and free energies of floppy molecules are rough. All the methods share these terms, and the spin–orbit shift.", "charges_and_bond_orders": "Intrinsic charges and spin populations come from the DFT code's own form of intrinsic atomic orbitals, and bond orders are Wiberg–Mayer indices in similar orbitals.", "spin_orbit_coupling": "Its shift is that of self-consistent two-component PBE0, in a triple-zeta basis with spin–orbit core potentials on heavy atoms. A light degenerate radical has its first-order lowering instead, and a free F, Cl or Br atom has its hydride's shift plus that lowering (an atom's from the DFT code's built-in PBE atom)."}, "check_against_measurements": "This reaction counts as unchecked, as the check had too few cases like it. On 30 measured transition metals' bond enthalpies (nearly all to F, Cl or methyl, and none of them to Zr or Hf), ωB97M-V is off by a mean of 18 kJ/mol (4.8%), and passes the marks that were set beforehand.", "check_of_the_search": "Of 139 random reactions that were searched again, with 2.5 times the effort and other random starts, 0 of 263 species and 2 of 32 saddles came out over 4 kJ/mol lower. The largest fall in a barrier was 41 kJ/mol (13%). The reaction enthalpies moved by a mean of 0.1 kJ/mol (0.04%). That leaves out 1 whose repeat hadn't ended.", "products_less_reactants": {"enthalpy_at_298_K_kJ_per_mol": {"ωB97M-V": 293.4, "PBE0-D3(BJ)": 310.5, "r²SCAN-D4": 308.7, "ωB97M(2)": 316.5, "CCSD(T)": 315.8}, "agreement": "The 5 values agree on its sign. They span 23 kJ/mol, or 8% of ωB97M-V's.", "its_parts_kJ_per_mol": {"ωB97M-V electronic energy": 327.3, "spin–orbit shift": -31.1, "PBE0-D3(BJ) zero-point energy": -3.7, "heating to 298 K": 0.9}, "PBE0-D3(BJ)_entropy_at_298_K_J_per_mol_K": 133, "ωB97M-V_Gibbs_energy_at_1_bar_kJ_per_mol": {"298 K": 254, "500 K": 226, "700 K": 198}, "D3(BJ)_dispersion's_part_of_PBE0's_value_kJ_per_mol": 18.2}, "the_broken_bond_in_PBE0-D3(BJ)": {"ligand": "I", "distances_Å": {"Zr–I": 2.725}, "bond_order": 1.06, "relaxed_force_constant_N_per_m": 147, "ligand's_intrinsic_charge_e": -0.27, "ligand's_Bader_charge_e": -0.55, "electronic_energy_to_part_the_unrelaxed_fragments_kJ_per_mol": 372, "their_relaxation_afterwards_kJ_per_mol": {"the rest": -28, "the ligand": 0}}, "ceilings_on_the_rate": {"method": "A rough ceiling, as no path was searched: the equilibrium constant, times the rate at which the two products would rejoin if every collision of hard spheres 5 Å across did so, and at most kT/h. A barrier to rejoining, a change of spin or the need to line up makes the real rate lower, perhaps by powers of ten. It's the forward rate alone, in the high-pressure limit, so a small molecule at a reactor's pressure can be far slower, and a surface far faster. The rates aren't checked against measurements, and an error of 10 kJ/mol changes one 8-fold at 300 °C. The methods share their entropies, whose error can be tenfold too, and isn't in the spread.", "200 °C": {"log10_of_the_rate_per_s": {"ωB97M-V": -15.8, "PBE0-D3(BJ)": -17.6, "r²SCAN-D4": -17.4, "ωB97M(2)": -18.3, "CCSD(T)": -18.2}, "spread_across_methods_in_powers_of_ten": 2.5, "in_ωB97M-V": {"set_by": "the products' parting", "ΔH_kJ_per_mol": 293, "log10_of_the_prefactor_of_exp(−ΔH/RT)_per_s": 16.6}}, "300 °C": {"log10_of_the_rate_per_s": {"ωB97M-V": -10.1, "PBE0-D3(BJ)": -11.7, "r²SCAN-D4": -11.5, "ωB97M(2)": -12.2, "CCSD(T)": -12.1}, "spread_across_methods_in_powers_of_ten": 2.1, "in_ωB97M-V": {"set_by": "the products' parting", "ΔH_kJ_per_mol": 293, "log10_of_the_prefactor_of_exp(−ΔH/RT)_per_s": 16.6}}, "400 °C": {"log10_of_the_rate_per_s": {"ωB97M-V": -6.1, "PBE0-D3(BJ)": -7.5, "r²SCAN-D4": -7.3, "ωB97M(2)": -7.9, "CCSD(T)": -7.9}, "spread_across_methods_in_powers_of_ten": 1.8, "in_ωB97M-V": {"set_by": "the products' parting", "ΔH_kJ_per_mol": 292, "log10_of_the_prefactor_of_exp(−ΔH/RT)_per_s": 16.5}}}, "species": [{"species": "ZrCpI3", "name": "(cyclopentadienyl)triiodozirconium", "formula": "C5H5I3Zr", "spin": "singlet", "starts_relaxed": {"by the learned potential": 24, "by DFT, until clearly higher": 1}, "in_PBE0-D3(BJ)": {"bonds_to_the_centre": [{"ligand": "Cp", "count": 1, "binds": "by 5 of its 5 possible donor atoms", "distances_Å": {"Zr–C": [2.477, 2.477, 2.484, 2.486, 2.486]}, "sum_of_those_bonds'_orders": 1.36, "ligand's_intrinsic_charge_e": -0.15}, {"ligand": "I", "count": 3, "distances_Å": {"Zr–I": 2.724}, "bond_order": 1.06, "relaxed_force_constant_N_per_m": 148, "ligand's_intrinsic_charge_e": -0.27}], "angles_degrees": {"Cp–Zr–I": [113, 114], "I–Zr–I": [105, 106]}, "centre's_charge_e": {"intrinsic": 0.97, "Bader": 2.01}, "dipole_moment_D": 4.08, "highest_filled_level_eV": -7.26, "orbital_gap_eV": 4.7, "zero_point_energy_kJ_per_mol": 228.5, "entropy_at_298_K_J_per_mol_K": 485, "strongest_harmonic_infrared_bands_[cm⁻¹,km/mol]": [[222, 79], [352, 19], [839, 166], [1045, 20], [1485, 10]], "atoms_Å": "Zr 0.000 0.000 0.000; C -1.969 1.492 0.177; C -2.474 0.207 -0.114; C -2.035 -0.150 -1.406; C -1.274 0.925 -1.922; C -1.236 1.939 -0.945; H -2.098 2.031 1.104; H -3.067 -0.405 0.546; H -2.223 -1.087 -1.906; H -0.787 0.948 -2.883; H -0.716 2.880 -1.026; I 1.429 -1.426 -1.829; I 1.719 1.850 1.023; I -0.486 -1.735 2.044"}}, {"species": "ZrCpI2", "name": "(cyclopentadienyl)diiodozirconium", "formula": "C5H5I2Zr", "spin": "doublet", "⟨S²⟩_in_ωB97M-V": 0.752, "starts_relaxed": {"by the learned potential": 24, "by DFT, until clearly higher": 1}, "in_PBE0-D3(BJ)": {"bonds_to_the_centre": [{"ligand": "Cp", "count": 1, "binds": "by 5 of its 5 possible donor atoms", "distances_Å": {"Zr–C": [2.433, 2.446, 2.446, 2.487, 2.488]}, "sum_of_those_bonds'_orders": 1.43, "ligand's_intrinsic_charge_e": -0.22}, {"ligand": "I", "count": 2, "distances_Å": {"Zr–I": 2.732}, "bond_order": 1.02, "relaxed_force_constant_N_per_m": 144, "ligand's_intrinsic_charge_e": -0.34}], "angles_degrees": {"Cp–Zr–I": [118, 122], "I–Zr–I": [119]}, "centre's_charge_e": {"intrinsic": 0.9, "Bader": 1.7}, "centre's_intrinsic_spin_population": 1.02, "dipole_moment_D": 3.62, "highest_filled_level_eV": -5.49, "orbital_gap_eV": 2.99, "zero_point_energy_kJ_per_mol": 224.8, "entropy_at_298_K_J_per_mol_K": 437, "strongest_harmonic_infrared_bands_[cm⁻¹,km/mol]": [[229, 44], [346, 17], [816, 97], [837, 31], [1037, 26]], "atoms_Å": "Zr 0.000 0.000 0.000; C 0.178 -2.107 -1.230; C -0.322 -2.411 0.059; C 0.692 -2.120 1.005; C 1.825 -1.665 0.293; C 1.510 -1.657 -1.078; H -0.351 -2.223 -2.164; H -1.313 -2.771 0.284; H 0.622 -2.248 2.074; H 2.756 -1.335 0.728; H 2.158 -1.319 -1.872; I -2.620 0.494 0.596; I 1.706 2.105 -0.375"}}, {"species": "I", "name": "iodine atom", "formula": "I", "smiles": "[I]", "spin": "doublet", "⟨S²⟩_in_ωB97M-V": 0.753}], "run_times": ["search over shapes, conformers and spins, with the learned potential OrbMol-v2, 2 runs (13 to 14 atoms): 55 to 67 s each on 4 vCPUs (AMD EPYC).", "PBE0-D3(BJ) relaxations and vibrations, in the DFT code, 2 runs (13 to 14 atoms): 1,335 to 1,963 s each on 8 vCPUs (AMD EPYC).", "single points in four functionals, with PBE0's charges and bond orders, in the DFT code, 2 runs (13 to 14 atoms): 297 to 529 s each on 8 vCPUs (AMD EPYC).", "PBE0-D3(BJ) relaxations and vibrations, in the DFT code (1 atoms): 6 s on 4 vCPUs (AMD EPYC).", "single points in four functionals, with PBE0's charges and bond orders, in the DFT code (1 atoms): 7 s on 4 vCPUs (AMD EPYC).", "PBE0 single points without and with spin–orbit coupling, in the DFT code, 2 runs (13 to 14 atoms): 27 to 117 s each on 8 vCPUs (AMD EPYC).", "CCSD(T) in a triple-zeta basis, and MP2 in a quadruple-zeta one, in the DFT code, 2 runs (13 to 14 atoms): 27 to 69 s each on one H200.", "PBE0 single points without and with spin–orbit coupling, in the DFT code (1 atoms): 4 s on 4 vCPUs (AMD EPYC).", "CCSD(T) in a triple-zeta basis, and MP2 in a quadruple-zeta one, in the DFT code (1 atoms): 5 s on 4 vCPUs (AMD EPYC).", "PBE0-D3(BJ) single points of the two unrelaxed fragments, in the DFT code (13 atoms): 43 s on 8 vCPUs (AMD EPYC)."]}